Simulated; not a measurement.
{"formula": "C30H30HgN4", "space_group": "P-1", "property": "relaxed structure and formation energy", "method": {"name": "r²SCAN+rVV10", "program": "dft", "known_error": "On molecular and organic crystals with hydrogen in our tests, none with a Hubbard U, it put 14 formation energies 0.1 eV per atom below their measured enthalpies, and made volumes 5% too small, on average. Its competing phases and elements may have used any of our builds. Put on one zero, their energies agreed within 0.13 meV per atom in nine of ten, but about one magnetic run in fifty ended in another state."}, "notes": ["The values with spin–orbit coupling rest on a further run, with no atom moved. All the others leave it out.", "The hull is built from a list of measured and predicted phases of these elements, in the same method. Most of those were relaxed by a learned potential and then loosely by DFT, which in a few left the potential's cell as it was.", "The formation energy leaves out zero-point energy, which matters with so much hydrogen.", "The cohesive energy is relative to free atoms, and not to free molecules.", "An organic compound can lie far above the hull and still keep, since its bonds change only over high barriers.", "The groups are judged by their atoms' distances, and leave out bonds to metals.", "A label such as N1 counts that element's sites, in the structure's order.", "Our list of phases has no other structure of this formula, so none was compared."], "caution": "Some of these results are doubtful; see the notes after them.", "structure": {"cell": {"a": 6.17, "b": 9.065, "c": 10.615, "alpha": 86.69, "beta": 88.48, "gamma": 86.86}, "sites": [["N", "2i", 0.0207, 0.7312, 0.5632], ["N", "2i", 0.1742, 0.7096, 0.066], ["H", "2i", 0.051, 0.1453, 0.6025], ["H", "2i", 0.1455, 0.326, 0.5975], ["H", "2i", 0.1833, 0.4251, 0.9078], ["H", "2i", 0.1552, 0.0933, 0.2819], ["H", "2i", 0.2222, 0.8987, 0.5043], ["H", "2i", 0.2816, 0.1875, 0.5075], ["H", "2i", 0.279, 0.6165, 0.7472], ["H", "2i", 0.2705, 0.8242, 0.6583], ["H", "2i", 0.2641, 0.1725, 0.7932], ["H", "2i", 0.2773, 0.2859, 0.1263], ["H", "2i", 0.3607, 0.7227, 0.5268], ["H", "2i", 0.3392, 0.4227, 0.4253], ["H", "2i", 0.3849, 0.861, 0.3192], ["H", "2i", 0.4332, 0.6082, 0.2599], ["H", "2i", 0.4892, 0.6284, 0.0325], ["Hg", "1a", 0, 0, 0], ["C", "2i", 0.0259, 0.3819, 0.3507], ["C", "2i", 0.0693, 0.4609, 0.8348], ["C", "2i", 0.1222, 0.5691, 0.744], ["C", "2i", 0.122, 0.2309, 0.541], ["C", "2i", 0.1332, 0.602, 0.1612], ["C", "2i", 0.2291, 0.7964, 0.5634], ["C", "2i", 0.2244, 0.4522, 0.3515], ["C", "2i", 0.2779, 0.5575, 0.2576], ["C", "2i", 0.2863, 0.9616, 0.8963], ["C", "2i", 0.3107, 0.0777, 0.233], ["C", "2i", 0.3613, 0.7151, 0.0117], ["C", "2i", 0.3607, 0.0696, 0.8095], ["C", "2i", 0.3803, 0.1865, 0.1459], ["C", "2i", 0.4197, 0.8318, 0.9185], ["C", "2i", 0.4404, 0.9489, 0.2547]], "relaxed_in": "r²SCAN+rVV10", "before_relaxation": {"source": "a measured one from the Crystallography Open Database", "space_group": "P-1", "cell": {"a": 6.2, "b": 9.232, "c": 10.907, "alpha": 85.85, "beta": 89.36, "gamma": 87.21}, "sites": [["N", "2i", 0.0111, 0.7331, 0.5686], ["N", "2i", 0.1698, 0.714, 0.0705], ["H", "2i", 0.073, 0.159, 0.583], ["H", "2i", 0.147, 0.325, 0.578], ["H", "2i", 0.167, 0.434, 0.892], ["H", "2i", 0.2, 0.1, 0.271], ["H", "2i", 0.218, 0.874, 0.518], ["H", "2i", 0.255, 0.21, 0.514], ["H", "2i", 0.255, 0.614, 0.751], ["H", "2i", 0.26, 0.816, 0.622], ["H", "2i", 0.284, 0.155, 0.797], ["H", "2i", 0.312, 0.28, 0.122], ["H", "2i", 0.321, 0.72, 0.539], ["H", "2i", 0.334, 0.434, 0.412], ["H", "2i", 0.407, 0.882, 0.306], ["H", "2i", 0.408, 0.606, 0.266], ["H", "2i", 0.465, 0.631, 0.034], ["Hg", "1a", 0, 0, 0], ["C", "2i", 0.0333, 0.3808, 0.3466], ["C", "2i", 0.0675, 0.4615, 0.8341], ["C", "2i", 0.1158, 0.5712, 0.7464], ["C", "2i", 0.1282, 0.2359, 0.5367], ["C", "2i", 0.1311, 0.6033, 0.1633], ["C", "2i", 0.221, 0.792, 0.563], ["C", "2i", 0.2279, 0.4526, 0.348], ["C", "2i", 0.2777, 0.5595, 0.2575], ["C", "2i", 0.282, 0.9605, 0.8993], ["C", "2i", 0.3247, 0.0839, 0.2287], ["C", "2i", 0.3499, 0.7158, 0.0154], ["C", "2i", 0.3556, 0.065, 0.8124], ["C", "2i", 0.3947, 0.1897, 0.142], ["C", "2i", 0.4117, 0.8315, 0.9219], ["C", "2i", 0.4505, 0.9559, 0.2507]]}}, "values": {"formation_energy_eV_per_atom": 0.016, "energy_above_hull_meV_per_atom": 195, "cohesive_energy_eV_per_atom": 4.93, "band_gap_eV": 1.76, "gap_is_direct": false, "least_direct_gap_eV": 1.81, "density_g_per_cm3": 1.82, "volume_Å3_per_atom": 9.1, "magnetic_order": "none", "formation_energy_with_spin_orbit_eV_per_atom": 0.015, "band_gap_with_spin_orbit_eV": 1.75, "least_direct_gap_with_spin_orbit_eV": 1.8, "covalent_groups_of_non_metals_per_formula_unit": {"C15H15N2": 2}, "dimensions_of_bonding": 0, "is_polar": false, "nearest_neighbours_Å": {"H–C": 1.08, "N–C": 1.28, "C–C": 1.38, "Hg–C": 2.08}, "neighbours": {"N1": "3 C (1 at 1.37, 1 at 1.44 and 1 at 1.45 Å)", "N2": "2 C at 1.28 and 1.39 Å (121° apart) and 1 Hg at 2.84 Å", "H1, H2, H3, H4, H5, H6, H7, H8, H9, H10, H11, H12, H13, H14 and H15": "1 C at 1.08 to 1.10 Å", "Hg": "2 C at 2.08 Å (180° apart) and 2 N at 2.84 Å [HgC₂N₂, flat, with angles of 71, 109 and 180°]", "C1 and C5": "1 N at 1.37 to 1.39 Å and 2 C at 1.40 to 1.41 Å", "C2, C3, C7, C8, C10, C12, C13 and C15": "1 H at 1.08 to 1.09 Å and 2 C at 1.38 to 1.41 Å (C–C–C 119 to 122°)", "C4 and C6": "3 H at 1.09 to 1.10 Å and 1 N at 1.44 to 1.45 Å", "C9": "2 C at 1.39 and 1.41 Å (118° apart) and 1 Hg at 2.08 Å", "C11": "1 H at 1.10 Å, 1 N at 1.28 Å and 1 C at 1.46 Å (N–C–C 124°)", "C14": "3 C (1 at 1.40, 1 at 1.41 and 1 at 1.46 Å)"}, "lowest_mixture_of_other_formulas": [{"formula": "C", "share_of_atoms": 0.392}, {"formula": "CH4", "space_group": "I-43m", "share_of_atoms": 0.346, "formation_energy_eV_per_atom": -0.258, "structure_is_from": "the Materials Project"}, {"formula": "NH3", "space_group": "P2_13", "share_of_atoms": 0.246, "formation_energy_eV_per_atom": -0.365, "structure_is_from": "the Materials Project"}, {"formula": "Hg", "share_of_atoms": 0.015}], "energy_above_that_mixture_meV_per_atom": 195}, "measured": ["The calculation began from the structure of COD 4317772 (Inorganic Chemistry, 2002, doi:10.1021/ic010881q)."], "notes_on_the_results": {"notes": ["DFT reaches this structure both by itself and after a learned potential has taken the relaxation's first steps. No distortion of lower symmetry was looked for, except any that an order of spins or orbitals brings, so the crystal may be unstable against one.", "The strongest bonds, judged by their lengths, form separate HgC₃₀N₄H₃₀ groups, and the shortest contact between those is H–H at 2.16 Å. Between atoms other than H it is Hg–C at 3.30 Å.", "The formation energy is relative to N₂ molecules, H₂ molecules, solid Hg and graphite.", "No moments survive from a start with parallel spins.", "The band gap is indirect, from a point near k = (0.12, 0.22, −0.25) to the zone-boundary point k = (0.5, 0, 0.5). The least direct gap lies at the zone-boundary point k = (0.5, 0, 0.5). Here k is in the reciprocal axes of the conventional cell.", "In our tests on crystals of molecules, so narrow a gap in r²SCAN+rVV10 was typically 25 to 40% narrower than HSE06's, which may itself be too narrow."]}, "run_times": {"relaxation_and_ground_state": ["The learned potential PET-MAD, first guess at the structure, which DFT may not use (65 atoms): 32 s on 4 vCPUs (Intel Xeon).", "r²SCAN+rVV10 single point, 3 runs (65 atoms): from 10 s to 30 s (both of those: 18 k-points, spin-polarised) on 16 vCPUs, summing to 53 s.", "r²SCAN+rVV10 relaxation, 3 runs (65 atoms): from 24 s (18 k-points, 15 steps) to 52 s (12 k-points, 14 steps) on 16 vCPUs, summing to 1.8 min.", "r²SCAN+rVV10 single point with band energies, 2 runs (65 atoms, 18 k-points): 27 s (bands at 60 k-points) and 32 s (bands at 74 k-points) on 16 vCPUs (Intel Xeon).", "r²SCAN+rVV10+SOC single point with band energies (65 atoms, 12 k-points, bands at 14 k-points): 30 s on 16 vCPUs (Intel Xeon).", "Together these used 69 vCPU-minutes."]}}